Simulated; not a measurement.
{"formula": "Na3AsS4", "space_group": "I-43m", "property": "spin–orbit splittings at the band edges", "method": {"name": "r²SCAN with spin–orbit coupling", "program": "dft", "known_error": "In our tests on 11 semiconductors with no atom heavier than tellurium, r²SCAN's split-off energies were typically 5% under the measured ones (in Carrier and Wei, arXiv:cond-mat/0403409), while its gaps are usually too narrow, and its spin splittings have had only one test against measurement (Sakano et al., arXiv:1205.3005)."}, "notes": ["The bands, and so the gap, were made self-consistent with spin–orbit coupling, with no atom moved.", "The remaining notes are on the crystal's structure and ground state.", "The gap in r²SCAN is typically 20 to 30% too narrow, by our tests."], "values": {"r²SCAN_gap_without_the_coupling_eV": 1.95, "r²SCAN_gap_with_the_coupling_eV": 1.93, "valence_top_at": "H", "conduction_bottom_at": "H", "valence_split_off_energy_eV": 0.045, "valence_spin_splitting_meV": 0, "conduction_spin_splitting_meV": 0, "conduction_spin_splitting_coefficient_α_eV_Å": "under 0.05"}, "structure": {"cell": {"a": 7.045}, "sites": [["Na", "6b", 0, 0.5, 0.5], ["As", "2a", 0, 0, 0], ["S", "8c", 0.1788, 0.1788, 0.1788]], "relaxed_in": "r²SCAN", "starting_structure": "a calculated one, made by putting other elements into a structure from the Materials Project or the Crystallography Open Database and relaxing it with the learned potential PET-OMat"}, "ground_state": {"method": "r²SCAN", "program": "dft", "energy_above_hull_meV_per_atom": 0, "magnetic_order": "none"}, "notes_on_the_results": {"notes": ["Without the coupling, the valence edge at H is a threefold level. With it, the edge there is fourfold, counting spins, and a twofold level lies 45 meV lower, which is the split-off energy.", "Without the coupling, the conduction edge isn't a threefold level that lies clear of the other bands, so it gets no split-off energy.", "Spins at the valence edge: the band's two branches lie within 1 meV of each other. At H the level is fourfold, or nearly, so no one linear coefficient describes it.", "Spins at the conduction edge: the band's two branches lie within 1 meV of each other. Near H they have no splitting that is linear in k, or one with a coefficient under 0.05 eV Å."]}, "run_times": {"this_property": ["r²SCAN+SOC single point with band energies (8 atoms, 4×4×4 k-mesh, with a search for the band edges over many further k-points): 7 s on 16 vCPUs (AMD EPYC)."]}}